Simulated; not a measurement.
{"formula": "Ru2CrAl", "space_group": "P4/mmm", "property": "electric field gradients and quadrupole couplings", "method": {"name": "r²SCAN", "program": "dft", "known_error": "In our tests on 74 crystals, none a known magnet or with a U, 83 quadrupole couplings lay typically 10% from the measured ones, but small ones can be far off, and in four salts with nearly degenerate d orbitals Fe's Mössbauer splittings were mostly 1.6 to 3 times too large."}, "notes": ["The gradients are for atoms at rest. Vzz is the tensor's principal value of largest size. A coupling is the size of eQVzz/h, for the isotope's tabulated quadrupole moment Q (Stone, IAEA, INDC(NDS)-0833, 2021).", "The gradients are those of the magnetic state, whose order, uneven filling of the orbitals or slight distortion can give a site a gradient or an asymmetry that the structure's symmetry forbids. Where it makes a site's atoms differ, the largest is given. An NQR line leaves out the hyperfine field of that order, which would split it.", "The remaining notes are on the crystal's structure and ground state.", "r²SCAN can give a metal moments that are too large, or that the real one lacks, and can choose the wrong order."], "caution": "Some of these results are doubtful; see the notes after them.", "structure": {"cell": {"a": 2.951, "c": 6.018}, "sites": [["Ru", "2g", 0, 0, 0.2467], ["Cr", "1c", 0.5, 0.5, 0], ["Al", "1d", 0.5, 0.5, 0.5]], "relaxed_in": "r²SCAN", "starting_structure": "a calculated one from the Open Quantum Materials Database"}, "values": {"sites": {"Ru": {"Vzz_1e21_V_per_m2": 0.61, "asymmetry": 0.0, "isotope": "101Ru", "quadrupole_coupling_size_MHz": 6.76, "highest_NQR_line_MHz": 2.03}, "Cr": {"Vzz_1e21_V_per_m2": -2.36, "asymmetry": 0.0, "isotope": "53Cr", "quadrupole_coupling_size_MHz": 8.57, "highest_NQR_line_MHz": 4.28}, "Al": {"Vzz_1e21_V_per_m2": -0.57, "asymmetry": 0.0, "Vzz_axis": "along c", "isotope": "27Al", "quadrupole_coupling_size_MHz": 2.0, "highest_NQR_line_MHz": 0.601}}}, "ground_state": {"method": "r²SCAN", "program": "dft", "energy_above_hull_meV_per_atom": 0, "magnetic_order": "antiferromagnetic", "kind_of_order_is_decided_in_this_method": false}, "notes_on_the_results": {"notes": ["By Löwdin's projections, Al's p orbital along the axis of Vzz holds 0.82 electrons, and the two across it 0.73 each on average. These counts move charge from anions to cations, so they compare only between sites with like neighbours, and to about 0.03 electron. In our tests an imbalance of under 0.2 electron followed the gradient poorly.", "At Ru and Cr, a coarser mesh of k-points may change the gradient by up to a quarter, or by 0.04 × 10²¹ V/m² where it is small.", "The remaining notes are on the crystal's structure and ground state.", "The magnetic order is undecided, since the lowest states are too close to rank with confidence."]}, "run_times": {"this_property": ["r²SCAN single point with electric field gradients, 2 runs (8 atoms, spin-polarised): 18 s (1,800 k-points) and 31 s (3,920 k-points) on 16 vCPUs (AMD EPYC).", "r²SCAN single point (8 atoms, 2,048 k-points, spin-polarised): 24 s on 16 vCPUs (AMD EPYC).", "Together these used 19 vCPU-minutes."]}}